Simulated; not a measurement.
{"material": "amorphous SiO₂/largely crystalline HfO₂ with an oxide layer of 75% W and 25% Lu", "family": "dipole layers between amorphous silica and largely crystalline hafnia", "design": {"dopant": "Lu", "codopant": "W", "share": 75}, "added_cations_1e14_per_cm2": {"Lu": 1.81, "W": 5.44}, "method": "Learned potentials made this structure. NEP89 quenched the two films, and PET-MAD relaxed them, and then, with every mass set to 25 u, melted the middle of the stack at 5000 K, held it at 3200 K for 4.5 ps, cooled it to 1400 K in 9 ps and then to 100 K, and relaxed it. r²SCAN at 500 eV (PAW, Γ point, dipole correction) then relaxed it for up to 12 steps, towards 0.12 eV/Å. Atoms tagged 0 stayed where the potentials put them, and those tagged 2 moved as one body. The undoped stacks' and crystalline oxides' values were calculated beforehand in the DFT code, with the same PAW files. A threshold shift is the vacuum step of a blank, which is the same stack with a layer of HfO₂, less this stack's.", "check_against_measurements": "This method missed its check: for six elements, differences between mean shifts were 0.32 V off, where 0.25 was allowed and predicting no change gives 0.44. That supports a large change's direction, and not its size. The other quantities are unchecked. No measured shift was compared for Lu. No measured shift was compared for W.", "limits": "There is no silicon channel, gate metal or fixed charge, and the layer was put at the interface by hand. The potentials have no explicit long-range electrostatics. PET-MAD's energies favour large dipoles more than r²SCAN's do, so it probably exaggerates differences between layers. The slab's free faces can set its gap. The melt's height is fixed by an assumed volume for each oxide, which the added thickness mostly repeats.", "note": "This is one small glass. Its step scatters from glass to glass by 0.6 to 1.2 V, depending on the layer, so only the mean of many is a prediction. A state's shares are as the DFT code divides it among the atoms, and another division would give other shares.", "zero_of_the_shifts": "The blank only adds HfO₂ to HfO₂, which should shift nothing, yet its vacuum step lies 0.26 ± 0.05 V from that of the stack with no layer, for an unknown cause. So the zero of these shifts is unsure by about that much, and those from the blank were mostly more negative than the measured ones. This layer's mean shift is negative from the blank and positive from the stack with no layer, so the calculation doesn't show which way it moves a threshold.", "threshold_shift_of_all_cells_V": {"mean": -0.038, "standard_error": 0.074, "cells": 126, "mean_from_the_stack_with_no_layer": 0.243}, "r2SCAN": {"vacuum_step_hafnia_less_silica_eV": -2.691, "slab_gap_eV": 2.756, "highest_filled_state_shares": {"O": 0.91, "Si": 0.03, "Hf": 0.0, "W": 0.01, "Lu": 0.05}, "lowest_empty_state_shares": {"O": 0.39, "Si": 0.0, "Hf": 0.03, "W": 0.57, "Lu": 0.01}, "threshold_shift_V": 1.001, "largest_force_left_eV_per_angstrom": 0.113, "dopants": {"Lu": {"effective_coordination_number": 5.47, "oxygen_bond_angstrom": 2.189, "share_of_its_oxygens_on_Si": 0.18, "share_of_its_oxygens_on_Hf": 0.45}, "W": {"effective_coordination_number": 4.34, "oxygen_bond_angstrom": 1.827, "share_of_its_oxygens_on_Si": 0.08, "share_of_its_oxygens_on_Hf": 0.42}}, "Si_O_Si_bridges": 46, "oxygens_on_one_Si": 4, "O_O_bonds": 0}, "structure_from_the_learned_potentials": {"cell_angstrom": [10.5, 10.5, 30.0], "elements": "O O O O O O O O O Si O O Si Si O Si Si Si O O O O O O O Si O O O O O Si O O O O O O O O O O Si Si Si O Si O O O Si O O O Si Si O O Si Si Si O Si O Si Si O O Si O Si Si O Hf O O O O O O O Hf Hf O O O Hf Hf O Hf O O O Hf Hf O Hf O O O Hf O O O O O O Hf O O O O Hf O O Hf O Hf Hf O O O O Hf O Hf O O O O O Hf O Hf Hf O Hf Hf O Hf O Hf O O O O O W Lu O O O O O O O O O W O Lu O O O W W W O O O W O O", "tags": "10010001001010111010110111011000110111100011001000000010111011111011000022212112122111212112221111111212121121222111112212211211122222122122212211111111111111111111111111111", "positions_angstrom": [[2.288, 2.653, 9.869], [7.977, 2.748, 6.699], [0.426, 9.484, 7.282], [2.543, 10.374, 13.024], [2.584, 2.646, 5.572], [4.185, 0.449, 6.033], [9.515, 9.741, 5.095], [1.493, 5.781, 9.619], [2.039, 4.202, 7.598], [7.746, 1.691, 7.895], [0.158, 9.82, 12.074], [6.371, 1.012, 7.438], [2.624, 1.168, 9.297], [0.568, 9.525, 5.655], [5.344, 4.055, 12.959], [5.286, 5.022, 9.494], [1.473, 5.911, 11.229], [9.56, 9.828, 8.069], [6.408, 10.195, 10.121], [1.297, 8.131, 5.158], [8.475, 6.084, 10.031], [4.17, 0.708, 9.42], [8.597, 4.931, 5.458], [8.607, 8.313, 11.548], [7.5, 2.066, 9.46], [2.125, 2.913, 11.477], [0.085, 3.268, 6.07], [7.727, 6.287, 12.628], [5.408, 6.275, 10.502], [8.351, 9.051, 7.314], [9.152, 0.88, 7.899], [5.559, 10.349, 6.691], [3.539, 2.437, 12.119], [10.474, 6.406, 11.709], [2.138, 6.81, 7.333], [1.883, 0.107, 10.299], [9.74, 9.473, 9.604], [6.13, 1.825, 11.716], [1.709, 4.421, 11.85], [9.245, 4.48, 8.042], [2.243, 1.184, 7.724], [7.773, 6.522, 7.409], [8.845, 6.717, 11.496], [4.369, 7.305, 11.232], [9.147, 3.828, 6.533], [1.614, 5.299, 5.275], [5.037, 3.033, 11.806], [8.038, 7.598, 5.072], [1.598, 0.23, 5.322], [6.657, 4.666, 8.669], [1.607, 3.85, 6.08], [4.051, 5.562, 8.592], [10.165, 6.702, 6.438], [6.602, 9.758, 5.551], [7.095, 1.06, 10.686], [1.216, 6.734, 5.998], [1.04, 1.839, 12.016], [5.202, 7.572, 12.57], [4.986, 9.801, 9.463], [2.69, 1.112, 6.155], [6.452, 6.981, 13.447], [2.826, 6.797, 11.561], [9.337, 9.678, 11.16], [4.248, 8.643, 10.311], [1.444, 0.261, 11.873], [8.066, 5.465, 8.589], [4.916, 3.698, 10.321], [8.439, 0.499, 11.391], [8.619, 6.443, 6.036], [5.19, 9.317, 7.923], [2.451, 5.576, 8.346], [8.099, 9.102, 5.702], [5.625, 3.964, 23.11], [4.156, 7.464, 24.498], [2.86, 2.217, 24.873], [4.544, 7.216, 19.627], [5.302, 9.214, 24.923], [7.07, 5.737, 21.205], [2.048, 3.957, 19.145], [8.155, 3.966, 22.921], [5.876, 4.762, 17.215], [6.742, 5.714, 23.401], [1.491, 2.217, 23.398], [1.757, 2.261, 21.185], [9.684, 5.782, 21.141], [1.681, 0.374, 19.323], [1.492, 9.216, 23.396], [0.645, 5.732, 19.626], [0.053, 2.214, 24.924], [3.155, 0.432, 20.758], [7.356, 3.898, 19.258], [2.861, 9.219, 24.87], [2.859, 5.72, 24.872], [4.155, 0.464, 24.5], [8.577, 4.015, 20.84], [4.271, 2.118, 21.128], [3.176, 3.793, 20.833], [2.497, 10.326, 16.196], [2.107, 5.707, 21.162], [0.481, 4.01, 15.625], [5.696, 9.132, 19.475], [2.906, 7.466, 22.913], [4.661, 0.513, 19.267], [5.3, 5.713, 24.923], [10.049, 4.015, 19.376], [8.11, 5.717, 24.877], [7.003, 2.105, 21.207], [5.788, 2.212, 19.602], [0.375, 3.967, 23.111], [7.177, 3.605, 15.354], [0.376, 7.466, 23.11], [0.054, 9.216, 24.923], [9.406, 7.466, 24.503], [1.483, 1.662, 14.652], [9.061, 2.623, 16.948], [0.372, 9.283, 19.283], [9.569, 9.21, 20.785], [8.376, 0.708, 17.438], [4.154, 3.963, 24.501], [8.156, 0.466, 22.919], [7.016, 9.185, 21.259], [8.112, 2.218, 24.878], [8.157, 7.465, 22.919], [0.555, 2.222, 19.502], [9.556, 2.186, 21.053], [6.743, 2.216, 23.403], [7.161, 7.599, 19.183], [3.209, 4.325, 16.22], [1.148, 2.386, 17.449], [2.905, 0.466, 22.914], [5.627, 0.466, 23.111], [9.408, 0.464, 24.502], [0.377, 0.466, 23.107], [1.491, 5.717, 23.397], [3.011, 7.671, 20.822], [5.302, 2.215, 24.928], [6.743, 9.215, 23.401], [8.407, 0.454, 20.82], [5.629, 7.465, 23.11], [9.405, 3.965, 24.505], [8.111, 9.218, 24.876], [8.361, 7.428, 20.799], [2.903, 3.966, 22.917], [0.053, 5.716, 24.926], [7.367, 7.776, 16.481], [9.706, 7.128, 19.061], [4.633, 9.739, 14.797], [10.36, 2.105, 15.368], [5.99, 5.733, 19.182], [7.205, 0.19, 19.183], [1.077, 5.719, 17.599], [1.747, 9.276, 21.291], [4.288, 9.264, 21.002], [1.639, 7.66, 19.348], [9.355, 2.344, 14.033], [5.371, 8.949, 17.369], [8.475, 5.429, 17.331], [9.334, 9.165, 17.785], [3.087, 0.544, 14.758], [9.845, 0.483, 16.006], [5.113, 4.238, 14.981], [4.151, 1.916, 15.084], [5.838, 6.142, 14.655], [10.026, 7.26, 15.944], [6.086, 9.145, 15.686], [1.655, 4.133, 17.0], [7.464, 3.853, 17.056], [7.087, 0.065, 15.935], [6.705, 2.151, 17.659], [6.897, 8.417, 14.165], [8.917, 7.338, 17.218], [4.767, 4.037, 19.682], [9.69, 0.747, 19.06]]}, "structure_after_r2SCAN": {"cell_angstrom": [10.5, 10.5, 30.0], "elements": "O O O O O O O O O Si O O Si Si O Si Si Si O O O O O O O Si O O O O O Si O O O O O O O O O O Si Si Si O Si O O O Si O O O Si Si O O Si Si Si O Si O Si Si O O Si O Si Si O Hf O O O O O O O Hf Hf O O O Hf Hf O Hf O O O Hf Hf O Hf O O O Hf O O O O O O Hf O O O O Hf O O Hf O Hf Hf O O O O Hf O Hf O O O O O Hf O Hf Hf O Hf Hf O Hf O Hf O O O O O W Lu O O O O O O O O O W O Lu O O O W W W O O O W O O", "tags": "10010001001010111010110111011000110111100011001000000010111011111011000022212112122111212112221111111212121121222111112212211211122222122122212211111111111111111111111111111", "positions_angstrom": [[2.382, 2.64, 9.893], [7.977, 2.748, 6.699], [0.426, 9.484, 7.282], [2.723, 10.417, 13.008], [2.584, 2.646, 5.572], [4.185, 0.449, 6.033], [9.515, 9.741, 5.095], [1.535, 5.776, 9.644], [2.039, 4.202, 7.598], [7.746, 1.691, 7.895], [0.263, 9.829, 12.088], [6.371, 1.012, 7.438], [2.677, 1.16, 9.283], [0.568, 9.525, 5.655], [5.578, 4.108, 12.87], [5.289, 5.024, 9.483], [1.549, 5.902, 11.247], [9.56, 9.828, 8.069], [6.474, 10.177, 10.104], [1.297, 8.131, 5.158], [8.526, 6.096, 10.013], [4.224, 0.708, 9.418], [8.597, 4.931, 5.458], [8.717, 8.31, 11.548], [7.523, 2.064, 9.465], [2.234, 2.911, 11.493], [0.085, 3.268, 6.07], [7.832, 6.273, 12.598], [5.437, 6.262, 10.506], [8.351, 9.051, 7.314], [9.152, 0.88, 7.899], [5.559, 10.349, 6.691], [3.656, 2.489, 12.178], [10.55, 6.392, 11.718], [2.138, 6.81, 7.333], [1.953, 0.09, 10.291], [9.794, 9.49, 9.605], [6.185, 1.793, 11.715], [1.798, 4.414, 11.861], [9.245, 4.48, 8.042], [2.243, 1.184, 7.724], [7.773, 6.522, 7.409], [8.938, 6.715, 11.465], [4.437, 7.304, 11.258], [9.147, 3.828, 6.533], [1.614, 5.299, 5.275], [5.149, 3.049, 11.781], [8.038, 7.598, 5.072], [1.598, 0.23, 5.322], [6.657, 4.666, 8.669], [1.607, 3.85, 6.08], [4.051, 5.562, 8.592], [10.165, 6.702, 6.438], [6.602, 9.758, 5.551], [7.159, 1.038, 10.68], [1.216, 6.734, 5.998], [1.168, 1.818, 12.03], [5.291, 7.552, 12.6], [5.036, 9.799, 9.466], [2.69, 1.112, 6.155], [6.6, 7.008, 13.416], [2.897, 6.794, 11.591], [9.434, 9.686, 11.168], [4.321, 8.653, 10.357], [1.567, 0.246, 11.872], [8.066, 5.465, 8.589], [4.941, 3.688, 10.304], [8.503, 0.489, 11.407], [8.619, 6.443, 6.036], [5.19, 9.317, 7.923], [2.451, 5.576, 8.346], [8.099, 9.102, 5.702], [6.354, 4.143, 23.021], [4.884, 7.644, 24.408], [3.589, 2.396, 24.783], [5.236, 7.389, 19.555], [6.031, 9.393, 24.834], [7.765, 5.925, 21.088], [2.68, 4.127, 19.062], [8.884, 4.145, 22.831], [6.366, 4.779, 17.191], [7.471, 5.893, 23.312], [2.22, 2.396, 23.308], [2.433, 2.431, 21.104], [10.364, 5.978, 21.054], [2.313, 0.553, 19.237], [2.221, 9.395, 23.306], [1.305, 5.931, 19.551], [0.782, 2.393, 24.835], [3.822, 0.61, 20.652], [7.995, 4.005, 19.182], [3.59, 9.398, 24.781], [3.588, 5.899, 24.782], [4.884, 0.643, 24.411], [9.246, 4.198, 20.732], [4.934, 2.3, 21.021], [3.822, 3.982, 20.737], [2.9, 10.506, 16.053], [2.784, 5.893, 21.084], [0.974, 4.26, 15.55], [6.344, 9.321, 19.359], [3.634, 7.645, 22.824], [5.309, 0.7, 19.166], [6.029, 5.892, 24.834], [10.694, 4.21, 19.28], [8.839, 5.896, 24.788], [7.673, 2.261, 21.124], [6.434, 2.418, 19.532], [1.104, 4.146, 23.022], [7.745, 3.841, 15.221], [1.105, 7.646, 23.021], [0.783, 9.395, 24.834], [10.135, 7.645, 24.414], [1.989, 1.947, 14.532], [9.604, 2.824, 16.853], [1.005, 9.465, 19.11], [10.256, 9.4, 20.653], [8.969, 0.868, 17.297], [4.883, 4.142, 24.412], [8.884, 0.645, 22.829], [7.714, 9.359, 21.169], [8.841, 2.397, 24.789], [8.886, 7.644, 22.83], [1.199, 2.392, 19.423], [10.228, 2.365, 20.958], [7.472, 2.395, 23.314], [7.844, 7.811, 19.055], [3.733, 4.464, 16.133], [1.701, 2.58, 17.363], [3.634, 0.645, 22.825], [6.356, 0.645, 23.022], [10.137, 0.643, 24.412], [1.106, 0.645, 23.018], [2.22, 5.896, 23.308], [3.692, 7.855, 20.729], [6.031, 2.394, 24.838], [7.472, 9.394, 23.311], [9.071, 0.629, 20.704], [6.358, 7.644, 23.021], [10.134, 4.144, 24.415], [8.84, 9.397, 24.787], [9.04, 7.628, 20.691], [3.632, 4.145, 22.827], [0.782, 5.895, 24.836], [8.012, 8.068, 16.312], [10.352, 7.318, 18.956], [5.103, 9.98, 14.737], [10.869, 2.366, 15.241], [6.684, 5.918, 19.061], [7.851, 0.35, 19.08], [1.705, 5.918, 17.539], [2.467, 9.462, 21.227], [4.975, 9.45, 20.896], [2.292, 7.855, 19.28], [9.832, 2.616, 13.936], [5.901, 9.083, 17.278], [8.895, 5.657, 17.313], [9.981, 9.356, 17.658], [3.504, 0.691, 14.612], [10.386, 0.715, 15.847], [5.57, 4.212, 14.905], [4.596, 2.05, 14.959], [6.1, 6.213, 14.7], [10.614, 7.342, 15.896], [6.563, 9.32, 15.584], [2.18, 4.313, 16.904], [8.001, 4.008, 16.938], [7.634, 0.202, 15.814], [7.28, 2.296, 17.538], [7.135, 8.463, 14.044], [9.481, 7.528, 17.136], [5.448, 4.273, 19.684], [10.308, 0.949, 18.931]]}, "run_times": ["melt and quench of 2 cells with the learned potential PET-MAD, 64 runs (173 atoms): 2,756 to 6,761 s each on 4 vCPUs (AMD EPYC, Intel Xeon).", "r²SCAN relaxation, 127 runs (173 atoms): 136 to 1,190 s each on 16 vCPUs (AMD EPYC, Intel Xeon).", "HSE06 single point, 4 runs (173 atoms): 491 to 932 s each on 16 vCPUs (AMD EPYC, Intel Xeon)."]}